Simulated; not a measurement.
{"formula": "CoInO3", "space_group": "Pnma", "property": "band gap", "method": {"name": "HSE06, without phonons or spin–orbit coupling, but for the values that name the coupling", "program": "dft", "known_error": "In our tests on eight compounds of Cr, Fe, Co or Ni without moments, HSE06's gap was always wider than the measured one, by 0.5 to 2.3 eV, about as much as it lay above plain r²SCAN's."}, "notes": ["If this gap lies between the filled and the empty d levels of Co, HSE06 may overstate it, since in pyrite it sets such levels over 1 eV farther apart than GW does (Zhang and Jiang, 2021, Front. Chem. 9, 747972).", "Coordinates of k are in the reciprocal axes of the conventional cell."], "structure": {"cell": {"a": 5.265, "b": 7.337, "c": 5.07}, "sites": [["Co", "4a", 0, 0, 0], ["In", "4c", 0.0632, 0.25, 0.4794], ["O", "4c", 0.4516, 0.25, 0.6175], ["O", "8d", 0.1997, 0.5623, 0.6957]], "relaxed_in": "r²SCAN+U (U = 2.3 eV on Co)", "starting_structure": "a calculated one from the Materials Project"}, "values": {"band_gap_eV": 3.03, "gap_type": "direct", "valence_top_at": "zone-boundary point k = (0.5, 0, 0.5)", "conduction_bottom_at": "zone-boundary point k = (0.5, 0, 0.5)", "least_direct_gap_eV": 3.03, "band_gap_with_spin_orbit_eV": 3.03}, "ground_state": {"method": "r²SCAN+U", "program": "dft", "energy_above_hull_meV_per_atom": 88, "band_gap_eV": 1.77, "magnetic_order": "none"}, "notes_on_the_results": {"notes": ["Spin–orbit coupling doesn't change the gap in r²SCAN on this structure, and so is taken not to change HSE06's."]}, "run_times": {"this_property": ["HSE06 single point with band energies (20 atoms, 75 k-points, bands at 9 k-points): 41 s on 16 vCPUs (Intel Xeon).", "r²SCAN single point, 2 runs (20 atoms): 13 s (75 k-points) and 22 s (200 k-points) on 4 vCPUs (Intel Xeon).", "r²SCAN single point with band energies (20 atoms, 75 k-points, bands at 92 k-points): 10 s on 16 vCPUs (Intel Xeon).", "r²SCAN single point with band energies (20 atoms, 75 k-points, bands at 15 k-points): 21 s on 4 vCPUs (Intel Xeon).", "r²SCAN+SOC single point with band energies (20 atoms, 75 k-points, with a search for the band edges over many further k-points): 26 s on 16 vCPUs (Intel Xeon).", "Together these used 24 vCPU-minutes.", "Of these, the runs added for a hybrid functional (methods run: HSE06) used 11 vCPU-minutes.", "Of these, the runs added for a study of the band edges with spin–orbit coupling (methods run: r²SCAN, r²SCAN+SOC) used 13 vCPU-minutes.", "A calculation may also rest on runs that weren't added for it."]}}